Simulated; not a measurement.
{"fragment": "CHC(O)O", "formula": "C2HO2", "face": "Cu(111)", "about": "Part of a network of reactions for the thermal atomic layer deposition of Cu on itself. The slab was cut from the crystal at rev-vdW-DF2's lattice (a = 3.608 Å), and is 6.2 Å thick, with its lowest 50% of atoms held. In rev-vdW-DF2's tests of this slab with Cl, CO and an adatom, a finer k-mesh than the energies' moved an energy of adsorption by up to 0.02 eV (1.4%), a wider cell (where the site was the same) by 0.03 eV (2.2%), and more held layers by 0.04 eV (3.0%), where the percentages are of those energies' mean size.", "method": "Plane-wave PAW DFT. rev-vdW-DF2 made the structures and vibrations, from starts that learned potentials proposed, and r²SCAN+rVV10, optB88-vdW and RPBE are single points on those structures. optB88-vdW is close kin to rev-vdW-DF2, so their agreement shows little, and RPBE has no dispersion, so it binds large fragments too weakly. A star marks what is adsorbed. Each fragment is alone in its cell on a clean face, where a film that grows is crowded and rough. Energies are electronic, with no zero-point energy unless they say so. The slab is Cu64, with its lowest 32 atoms held, in a cell of 0.90 nm² by 22.5 Å, with a dipole correction. Its k-mesh is 2×2 shifted for structures and 4×4 shifted for energies, which are extrapolated from a Gaussian smearing of 0.2 eV. Each energy had a search for lower electronic states. rev-vdW-DF2's also tested for a magnet, and the other methods have spin only where it found one. Free molecules and solids were relaxed in rev-vdW-DF2 too, in cells and meshes of their own, and each method has one cutoff for them and the slab. Atoms count as bonded within 1.22 times the sum of their covalent radii plus 0.1 Å, and hollows of different stacking aren't told apart. Wavenumbers are with the slab held still, so by the reduced mass the stretch of a bond to one of its atoms is too low, by up to about half where that atom is much the lighter.", "search": "The learned potential PET-MAD relaxed 112 starts, which were made by docking it at random sites. It then tried 64 changes to the lowest. Another learned potential relaxed 144 more starts. DFT relaxed 5 of the proposed structures.", "known_errors": ["Against 9 binding energies of H, O and small molecules on Ru, Rh and Ir, derived from measurements, the mean absolute error was 0.33 eV (29% of the mean size) in rev-vdW-DF2, 0.49 (43%) in r²SCAN+rVV10, 0.33 (29%) in optB88-vdW and 0.29 (25%) in RPBE. In rev-vdW-DF2, all of them were too strong. RPBE's error is mostly that of NH₃ and two alkanes, which it binds too weakly or not at all. In rev-vdW-DF2, 7 differences between them of over 0.2 eV (0.61 on average) were 25% off, and 100% had the right sign. So rev-vdW-DF2 missed our pass mark (0.2 eV and 25%, with differences under 50% off and 85% right in sign). Trends between faces are barely tested. No measured case had a halogen, a precursor or a large ligand, or was on Mo or a compound.", "A random 75 early fragments were searched again, about three times as hard and from another seed. In rev-vdW-DF2 that found a state over 0.1 eV lower (3% of a mean formation energy) in 6 of them, by at most 0.8 eV. The larger ones among them had had about 50 to 65 starts on PET-MAD, where later ones have 112."], "formation_energy_eV": {"reaction": "2 CH4(g) + 2 H2O(g) → CHC(O)O* + 5.5 H2(g)", "rev-vdW-DF2": 4.24, "r²SCAN+rVV10": 4.29, "optB88-vdW": 4.13, "RPBE": 5.38, "range": "1.25 eV, 28% of their mean size (0.16 eV without RPBE)", "signs": "agree"}, "in_rev-vdW-DF2": {"bonded": "C to 3 Cu; O to 2 Cu", "bonds_to_the_slab_Å": {"C1–Cu(s)": [1.98, 2.06, 2.16], "O5–Cu(s)": [1.98, 2.1]}, "own_bonds_Å": {"C1–H2": 1.1, "C1–C3": 1.5, "C3–O4": 1.21, "C3–O5": 1.39}, "bader_charge_e": -1.13, "bader_charges_e": {"C1": -0.49, "H2": 0.06, "C3": 1.46, "O4": -1.08, "O5": -1.07}, "work_function_eV": {"clean": 5.02, "with_it": 5.93}, "d_band_centre_of_the_bonded_atoms_when_clean_eV": -2.44, "largest_move_of_a_slab_atom_Å": 0.14, "wavenumbers_cm-1": "47 87 160 249 279 297 550 621 654 703 811 938 1117 1650 2926", "poses_and_their_eV_above_it_on_the_structures_mesh": [["C to 3 Cu; O to 2 Cu", 0.0], ["C to 3 Cu; O to 2 Cu", 0.02], ["C to 3 Cu; O to 2 Cu", 0.05], ["C to 3 Cu; O to 2 Cu", 0.08]], "structure_Å": "C1 0.00 0.00 1.46; H2 -0.83 0.24 2.15; C3 1.28 0.07 2.22; O4 1.35 0.31 3.41; O5 2.44 -0.14 1.49; Cu(s) 1.04 0.96 -0.04; Cu(s) -0.20 -1.42 0.10; Cu(s) -1.43 0.86 0.08; Cu(s) 2.38 -1.47 0.01; Cu(s) 3.65 0.87 0.09"}, "run_times": ["a search for a fragment's poses with the learned potential PET-MAD (69 atoms): 319 s on 16 vCPUs (AMD EPYC).", "relaxations with a learned potential, and not DFT (69 atoms): 23 s on one shared H100.", "rev-vdW-DF2 relaxation of a slab, 6 runs (64 to 69 atoms): 33 to 258 s each on 16 vCPUs (AMD EPYC, Intel Xeon).", "rev-vdW-DF2 single point on a slab, with a search for lower electronic states, 3 runs (64 to 69 atoms): 61 to 648 s each on 16 vCPUs (AMD EPYC, Intel Xeon).", "r²SCAN+rVV10 single point on a slab, with a search for lower electronic states, 2 runs (64 to 69 atoms): 156 to 212 s each on 16 vCPUs (AMD EPYC).", "optB88-vdW single point on a slab, with a search for lower electronic states, 2 runs (64 to 69 atoms): 51 to 71 s each on 16 vCPUs (AMD EPYC).", "RPBE single point on a slab, with a search for lower electronic states, 2 runs (64 to 69 atoms): 42 to 77 s each on 16 vCPUs (AMD EPYC).", "rev-vdW-DF2 force constants of an adsorbate by finite differences in the DFT code (69 atoms): 609 s on 16 vCPUs (Intel Xeon)."]}